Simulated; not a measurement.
{"formula": "TlSrMnCl5", "space_group": "C2/c", "property": "refractive index and optical absorption", "method": {"name": "r²SCAN+U+rVV10 by independent particles, moved to HSE06's gap, without excitons, local fields, phonons or spin–orbit coupling", "program": "dft", "known_error": "We have no test on magnets, and in our tests on 54 other crystals with direct gaps over 1.2 eV, it missed the refractive index measured below the gap by 3% on average."}, "notes": ["In a magnet one shift for all transitions is crude, and those within an ion's own shell, which colour many such crystals, are missing. If p, d or f levels of Tl form a band edge, spin–orbit coupling mixes them, which can brighten a weak or forbidden transition, though not one that parity forbids, and can shrink the spread between polarisations.", "Spin–orbit coupling, which is left out, narrows the band gap by an estimated 0.32 eV, and may move the onsets by as much.", "The onsets share the error of HSE06's gap. In our tests on 44 magnetic insulators of 3d metals, HSE06 missed the measured gap, mostly an edge of absorption, by 0.7 eV on average, and was usually too wide.", "Coordinates of k are in the reciprocal axes of the conventional cell.", "The remaining notes are on the crystal's structure and ground state.", "In our tests on five chlorides and bromides, the gap in r²SCAN with a U was up to 1.5 eV too narrow.", "With spin–orbit coupling a gap in r²SCAN+U+rVV10 is usually too narrow, so it needn't be nearer the real one than the gap without.", "r²SCAN+U+rVV10 can choose the wrong magnetic order, or give one to a crystal that really has none."], "caution": "The crystal's structure or ground state is in some doubt; see the notes after the results.", "values": {"refractive_index_at_long_wavelengths": 1.73, "electronic_permittivity": 2.99, "refractive_index_at_589_nm": 1.76, "refractive_index_at_589_nm_by_polarisation": {"at 9° from c": 1.74, "nearly perpendicular to the bc plane": 1.76, "along b": 1.78}, "birefringence_at_long_wavelengths": 0.043, "birefringence_at_589_nm": 0.048, "abbe_number": 34, "onset_of_direct_absorption_at_1_per_μm_eV": 5.42, "onset_above_band_gap_eV": 0.03, "onset_of_direct_absorption_at_10_per_μm_eV": 5.8, "direct_absorption_at_589_nm_per_μm": 0, "efficiency_of_an_ideal_solar_cell_0.5_μm_thick_by_direct_absorption_percent": 0.0}, "structure": {"cell": {"a": 8.912, "b": 12.336, "c": 9.767, "beta": 111.52}, "sites": [["Tl", "4e", 0, 0.3513, 0.25], ["Sr", "4a", 0, 0, 0], ["Mn", "4e", 0, 0.6799, 0.25], ["Cl", "4e", 0, 0.1075, 0.25], ["Cl", "8f", 0.1306, 0.2076, 0.631], ["Cl", "8f", 0.1705, 0.4289, 0.9474]], "relaxed_in": "r²SCAN+U+rVV10 (U = 1.7 eV on Mn)", "starting_structure": "a calculated one from the Alexandria database"}, "ground_state": {"method": "r²SCAN+U+rVV10", "program": "dft", "energy_above_hull_meV_per_atom": 99, "magnetic_order": "antiferromagnetic", "kind_of_order_is_decided_in_this_method": false}, "notes_on_the_results": {"notes": ["Every transition is moved up by 0.73 eV, which makes the least direct gap 5.42 eV, as in HSE06. The band gap in HSE06 is 5.39 eV, and without phonons nothing is absorbed between the two.", "The transition across r²SCAN+U+rVV10's least direct gap, at a point near k = (0.4, 0, −0.4), is weak: its Kane energy 2|p|²/m is 0.36 eV, as a mean over polarisations. The first transition at that point whose mean Kane energy is 1 eV or more lies 0.98 eV higher.", "Some polarisation reaches 1 per μm at 5.42 eV, and at 5.66 eV all of them do, a spread of 0.24 eV. The first polarisation lies at 3° from a and the last nearly perpendicular to the ab plane, 82° apart.", "Up to 12 eV, the mean ε₂, smoothed by 0.1 eV, has peaks of 4.6 at 7.1 eV, 3.5 at 9.0 eV and 2.9 at 10.8 eV.", "The remaining notes are on the crystal's structure and ground state.", "The magnetic order is undecided, since the lowest states are too close to rank with confidence.", "The gap depends on the order: in r²SCAN+U+rVV10 and on the same k-points, another state, with a net moment of 5.0 μB per formula unit, has a gap that is 0.05 eV narrower."]}, "run_times": {"this_property": ["HSE06 single point with band energies (16 atoms, 12 k-points, bands at 7 k-points, spin-polarised): 81 s on 16 vCPUs (Intel Xeon).", "r²SCAN+U+rVV10 single point with independent-particle optics (16 atoms, 84 k-points, 180 bands, k·p interpolation between the k-points, spin-polarised): 3.5 min on 16 vCPUs (Intel Xeon).", "r²SCAN+U+rVV10 single point with independent-particle optics (16 atoms, 84 k-points, 1 k-point for the optics, 68 empty bands, spin-polarised): 2.4 min on 16 vCPUs (Intel Xeon).", "Together these used 1.9 vCPU-hours."]}}